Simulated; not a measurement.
{"formula": "Sr2MgMoO6", "space_group": "I4/m", "property": "point defect", "of": {"defect": "Li on Sr's site"}, "method": {"name": "HSE06 supercell at one k-point, with the atoms held where r²SCAN left them after a search in PBEsol, and corrected for its size", "program": "VASP 6.6.1, with our DFT code for the band gap and the permittivities, and pydefect 0.10.1 for the correction"}, "notes": ["Charges from +1 to −1 were calculated, in a supercell of 60 atoms whose images lie 9.6 Å apart. There, at one mean-value k-point, away from Γ, VASP relaxed eleven defect structures with PBEsol, and then, with r²SCAN, the best at each charge that the defect held. A relaxation stops, often at its first step in the second functional, once it is predicted to gain under 4 meV more in the first or 8 meV in the second, and that gain is counted. One that runs out of steps may have up to 50 meV left. The size correction (after Kumagai and Oba) uses a static permittivity of 21 to 25 by axis.", "This Li has no valence electron left to give once the defect's charge is −1, so at +1 the further holes are on the host's atoms. Only the nearest neighbours are listed, so longer bonds may be left out.", "In such a compound of Mo, HSE06's gap may be too wide as well as too narrow, and the levels' depths err with it.", "The remaining notes are on the crystal's structure and ground state.", "A measured crystal that otherwise matches it is reported with a distortion to a lower symmetry, which the calculated one lacks.", "The gap in r²SCAN is typically 20 to 30% too narrow, by our tests."], "caution": "Some of these results are doubtful; see the notes after them.", "structure": {"cell": {"a": 5.559, "c": 7.959}, "sites": [["Sr", "4d", 0, 0.5, 0.25], ["Mg", "2a", 0, 0, 0], ["Mo", "2b", 0, 0, 0.5], ["O", "4e", 0, 0, 0.259], ["O", "8h", 0.2239, 0.2946, 0]], "relaxed_in": "r²SCAN", "starting_structure": "a measured one from the Crystallography Open Database"}, "values": {"host_band_gap_eV": 3.54, "stable_charges": [1, -1], "transition_levels": [{"charges": "+1/-1", "above_valence_band_eV": 1.01, "below_conduction_band_eV": 2.53}]}, "ground_state": {"method": "r²SCAN", "program": "our DFT code", "energy_above_hull_meV_per_atom": 0, "magnetic_order": "none"}, "notes_on_the_results": {"notes": ["VASP then ran HSE06 on four of the defect's structures and on the perfect cell, with the atoms held. Those are the states that were stable in r²SCAN or might become so, and the hybrid hasn't tested any other charge. The valence-band top is the perfect cell's highest level, moved by r²SCAN's step from its k-point to the true top, and the gap of 3.5 eV is HSE06's by our DFT code.", "As the Fermi level rises through the gap, the defect's charge goes from +1 to −1. (+1/−1) lies 1.01 eV above the valence-band top and 2.53 eV below the conduction-band bottom. It takes more than one electron at once (negative U), and there the charge 0 lies 0.28 eV higher.", "Counting from the valence-band top, the study from r²SCAN's energies, in the same gap, has (+1/−1) at 0.86 eV.", "At a charge of −1, it has 6 O at 2.05 to 3.17 Å, where Sr had 12 O at 2.61 to 3.00 Å (of which 6 O are now 3.07 to 3.64 Å away), and lies 0.9 Å off the site. At a charge of +1, it has 8 O at 2.08 to 2.92 Å, where Sr had 12 O at 2.61 to 3.00 Å (of which 4 O are now 3.10 to 3.60 Å away), and lies 0.8 Å off the site, and one O atom has moved 1.5 Å off its site, and two O have formed a bond of 1.50 Å.", "At a charge of 0, HSE06 leaves a force of 0.8 eV/Å, net of any in the perfect cell, on an atom of a localised state that misses being stable by 0.28 eV, so that state might gain up to some tenths of an eV by relaxing.", "The remaining notes are on the crystal's structure and ground state.", "The crystal's relaxation began in space group P-1 with 10 atoms in the primitive cell, and ended within 0.03 Å of the higher symmetry of space group I4/m."], "on_the_method": {"known_error": "Only two deep acceptors' levels were checked, which were 0.06 and 0.13 eV deeper than measured."}}, "run_times": {"this_property": ["Our DFT code, r²SCAN single point (10 atoms, 4×4×4 k-mesh): 7 s on 4 vCPUs (AMD EPYC).", "Our DFT code, r²SCAN single point (10 atoms, 7×7×7 k-mesh): 10 s on 16 vCPUs (AMD EPYC).", "Our DFT code, HSE06 single point with band energies (10 atoms, 4×4×4 k-mesh, bands at 1 k-point): 35 s on 16 vCPUs (AMD EPYC).", "Our DFT code, r²SCAN single point with band energies (10 atoms, 210 k-points, bands at 4 k-points): 16 s on 4 vCPUs (AMD EPYC).", "Our DFT code, r²SCAN DFPT Γ-point phonons, permittivity and Born charges with their ground state (10 atoms, 5×5×5 k-mesh, further k-points of its own for the field's response): 34 s on 16 vCPUs (AMD EPYC).", "pydefect, finite-size charge corrections, 27 runs: 2 to 3 s each on 4 vCPUs (AMD EPYC), summing to 69 s.", "Its runs, timed or not, include those on the perfect crystal, and the semilocal search for the defect's structures."]}}